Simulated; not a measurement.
{"formula": "KOs2O6", "space_group": "Fd-3m", "property": "relaxed structure and ground state", "method": {"name": "r²SCAN+D4", "program": "dft", "in_general": "The crystal is relaxed with density functional theory in a plane-wave PAW code, using r²SCAN+D4, with spin. That is r²SCAN, a meta-GGA functional, with the D4 correction for dispersion forces. DFT starts from a learned potential's guess (PET-MAD or PET-OMat) where that lies near the starting structure, and from the starting structure too where the guess goes far. A few collinear magnetic orders are tried wherever a moment survives, and the relaxation keeps the starting symmetry unless such an order lowers it. All this is at 0 K, for perfectly ordered crystals, without zero-point energy, spin–orbit coupling or a Hubbard U. D4 adds an attraction between pairs of atoms, whose strength goes by their elements, their numbers of neighbours and their estimated charges, and a term for triples. For many elements the pairs' strength can change abruptly with the number of neighbours, which put steps of up to 40 meV per atom in the energies of their measured crystals as we scaled the cells. Such steps turned up with Be, Na, Mg, K, Ca, Cr, Mn, Fe, Co, Ni, Rb, Sr, Tc, Ru, Pd, In, Sn, Cs, Ba, Eu, Re, Os, Tl and Pb, though seldom with some of them. Smaller ones, of up to about 7 meV per atom, also turned up with some of the other elements, most often Mo and W.", "caveats": ["The ground state's runs didn't search the filling of the open d or f shell, so a state of lower energy, perhaps with a gap, may have been missed."]}, "notes": ["The dispersion term of r²SCAN+D4 can change abruptly with an atom's number of neighbours. As we scaled measured crystals' cells, this put steps of up to 12 meV per atom in the energies of some with K, and of up to 13 meV per atom in the energies of some with Os. We didn't check this crystal or its elements' references for such a step. One could make its cell and energy wrong."], "structure": {"origin_choice": 2, "cell": {"a": 10.072}, "sites": [["K", "8a", 0.125, 0.125, 0.125], ["Os", "16d", 0.5, 0.5, 0.5], ["O", "48f", 0.4327, 0.125, 0.125]], "relaxed_in": "r²SCAN+D4", "starting_structure": "a measured one from the Crystallography Open Database", "before_relaxation": {"space_group": "Fd-3m", "origin_choice": 2, "cell": {"a": 10.086}, "sites": [["K", "8a", 0.125, 0.125, 0.125], ["Os", "16d", 0.5, 0.5, 0.5], ["O", "48f", 0.436, 0.125, 0.125]]}}, "values": {"volume_Å3_per_atom": 14.19, "density_g_per_cm3": 6.7, "formation_energy_eV_per_atom": -1.326, "band_gap_eV": 0.0, "magnetic_order": "antiferromagnetic", "net_spin_moment_μB_per_formula_unit": 0.0, "largest_atomic_spin_moment_μB": 0.65}, "measured": ["Measured at an unlisted temperature: a = 10.086 Å (Journal of Solid State Chemistry 179, 336, 2006; COD 1529026). The relaxed volume is 0.4% smaller. In the measured cell, the relaxed fractional coordinates put every atom within 0.04 Å of its measured place."], "notes_on_the_results": {"notes": ["Relaxed KOs₂O₆: space group Fd-3m, 18 atoms in the primitive cell, 14.19 Å³ per atom, 6.70 g/cm³", "Neighbours: K has 18 O (6 at 3.10 and 12 at 3.61 Å). Os has 6 O at 1.91 Å [OsO₆ octahedron]. O has 2 Os at 1.91 Å (138° apart) and 3 K (1 at 3.10 and 2 at 3.61 Å). The shortest Os–Os distance is 3.56 Å.", "Formation energy: −1.326 eV per atom, from bcc K (space group Im-3m), hcp Os (space group P6_3/mmc) and O₂ molecules.", "Magnetism: antiferromagnetic, with no net moment. Spins are opposed in 2/3 of the Os–Os pairs at 3.56 Å. The spins form (210) layers 1.1 Å apart, two up and two down. The moments within atomic spheres, whose radii are about 0.4 of each atom's shortest bond and so grow with it, are Os ±0.65; O ±0.05 and 0.00 μB.", "This is the lowest state found from seven collinear starts. On the structure to which parallel spins first relaxed, rougher runs with fewer k-points give the states these energies in meV per Os, by the share of Os–Os pairs that are opposed: this order (2/3 at 3.56 Å and 1/3 at 6.17 Å), −29; 2/3 at 3.56 Å and 2/3 at 6.17 Å (0.8 μB on Os), −26; 1/3 at 3.56 Å and 2/3 at 6.17 Å, −7.6; half at 3.56 Å and half at 6.17 Å (0.8 μB on Os), −2.9; no moments, 0. With each relaxed and with the full k-points, this state lies 55 meV per Os below the state without moments. The list leaves out further states, from +83 up.", "The state without moments gains 14.8 meV per Os by a distortion that changes the crystal's symmetry, to which an opposed order led, and the comparison allows for that.", "This order shifts atoms by up to 0.10 Å, which is averaged out in the structure above. Before that averaging, Os has 6 O (2 at 1.89, 2 at 1.91 and 2 at 1.92 Å).", "Band gap (r²SCAN+D4): none, as the valence and conduction bands overlap, by at least 0.17 eV. The density of states at the Fermi level, averaged over about 0.1 eV, is 0.25 per eV per atom."]}, "run_times": {"this_calculation": ["r²SCAN+D4 single point, 8 runs: from 6 s (18 atoms, 4×4×4 k-mesh, light settings) to 13 s (18 atoms, 4×4×4 k-mesh, spin-polarised) on 4 vCPUs (AMD EPYC), summing to 83 s.", "r²SCAN+D4 single point, 6 runs (36 atoms, spin-polarised): from 7 s (32 k-points, light settings) to 75 s (245 k-points) on 16 vCPUs, summing to 2.6 min.", "r²SCAN+D4 relaxation, 8 runs: from 7 s (18 atoms, 6×6×6 k-mesh, spin-polarised, 5 steps) to 2.6 min (36 atoms, 72 k-points, spin-polarised, 7 steps) on 16 vCPUs, summing to 6.8 min.", "r²SCAN+D4 single point (36 atoms, 32 k-points, spin-polarised, light settings): 2.5 min on 16 vCPUs (AMD EPYC).", "r²SCAN+D4 single point with band energies, 3 runs (36 atoms, 245 k-points, spin-polarised): from 70 s (bands at 17 k-points) to 1.8 min (bands at 66 k-points) on 16 vCPUs (AMD EPYC), summing to 4.2 min.", "Together these used 4.4 vCPU-hours."]}}